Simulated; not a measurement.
{"material": "ZrC on AlGaN₂(10-10)", "family": "contacts to nitride semiconductors", "design": {"semiconductor": "AlGaN2", "face": "(10-10)", "contact": "ZrC"}, "name": "ZrC on AlGaN₂(10-10)", "semiconductor": "AlGaN2", "semiconductor_face": "(10-10)", "contact": "ZrC", "contact_structure": "rock salt", "contact_space_group": "Fm-3m", "spin": "none, so any magnetic order is left out", "terminating_element": null, "segregated_element": null, "method": "Periodic cells of alternating semiconductor and contact, each with two interfaces and its own orientation of the contact, which takes the strain. The learned potential PET-MAD chose each cell's endings and arrangement. Our DFT code then relaxed all but the semiconductor's middle in r²SCAN (PAW, 480 eV). A barrier joins r²SCAN's Fermi level to the bulk's HSE06 band edges through the electrostatic potential in that middle, with spin–orbit coupling in the valence edge. It is the named face's, and the interface energy is the mean of that face's and the opposite one's. The interface energy is against the bulk semiconductor and the strained contact, whose strain energy is the learned potential's, at the chemical potentials given, which are in the middle of any range that is left free, and against the pure element for any added atoms. That with no reservoir has each cell at the potentials that favour it least, of those that the two crystals allow with the difference between the two mixed elements held as given. A relaxation has settled once its forces are under 0.12 eV/Å and the next step promises under 0.03 eV, or once they are under 0.35 eV/Å and two steps have gained under 0.03 eV.", "check_against_measurements": {"summary": "This method failed its comparison with measurements on such contacts. Against published electron barriers of 13 contacts on GaN and AlN, it was 1.16 eV off (root mean square), though studies of n-type and p-type layers differ by more than that among themselves. Within one study, the difference between two contacts was 1.00 eV off, which is worse than the 0.42 eV of predicting none. AlGaN₂, BN, most compounds and interface energies are unchecked. That comparison came before the search was made to favour stoichiometric faces, and a rerun of most of its cases was still worse than predicting none. The calculated gaps of GaN and AlN are 3.15 and 5.61 eV, against a measured 3.43 (Liu et al., MRS Proceedings) and 6.02 (Physical Review B 82, 075208, 2010). So these values are this method's, and aren't known to be a real contact's.", "properties": {}}, "notes": ["with one cell, the barrier is that of the arrangement found, and another search could give a different one", "this face is nonpolar, but the ordered crystal's two sides differ, so the barrier is one side's, and is rough, as the potential's slope in the semiconductor's middle is followed in a straight line to the face", "every interface is clean and at 0 K; the search lets the outer 3 to 4 Å of each crystal mix, which for a reactive metal can take up most or all of the contact, as that may be only 11 Å thick", "the search is short and can miss the lowest arrangement, and the barriers have no image lowering or band bending", "the k-mesh is shifted to leave out the zone's centre, so states at a band's very edge aren't sampled; a negative barrier means that the Fermi level lies in the band, and its size is rough", "VASP supplied the band edges' small steps from the k-mesh to the true extrema, and the spin–orbit shift", "the two mixed elements' chemical potentials differ as the energies of formation of AlN and GaN do, or as nearly as the contact allows", "in choosing the cells, any more or less N than a stoichiometric face has was priced at whichever end of the semiconductor's range of chemical potentials favours it least", "AlGaN₂ is an ordered crystal, which stands for the alloy with equal parts"], "electron_barrier_eV": 1.52, "hole_barrier_eV": 2.66, "hse06_band_gap_eV": 4.18, "interface_energy_J_per_m2": 2.03, "interface_energy_with_no_reservoir_J_per_m2": 2.65, "values_are": "means over the cells", "cells_without_a_result": 0, "barrier_standard_error_eV": 0.27, "barrier_standard_error_is": "from the 0.27 eV by which such a contact's cells usually scatter", "chemical_potentials_against_the_elements_eV": {"Al": -2.6, "Ga": -0.65, "N": -0.65, "Zr": -1.07, "C": -1.07}, "cells": [{"contact_face": "(100)", "contact_strains_percent": [2.0, -5.6], "area_angstrom2": 64.1, "formula": "C32Al36Ga36N73Zr36", "electron_barrier_eV": 1.52, "hole_barrier_eV": 2.66, "interface_energy_J_per_m2": 2.03, "rough_electron_barrier_at_the_opposite_face_eV": 1.47, "k_mesh": [4, 4, 1], "largest_force_eV_per_angstrom": 0.032, "relaxation_settled": true, "thickest_mixed_layer_angstrom": 0.0, "contact_atoms": 68, "contact_atoms_over_3.6_angstrom_from_the_semiconductors": 43, "structure_from_the_learned_potential": {"lattice_angstrom": [[6.291, 0.0, 0.0], [0.0, 10.195, 0.0], [0.002, 1.01, 38.711]], "species": ["Zr", "C", "C", "Zr", "Zr", "Zr", "C", "C", "Zr", "Zr", "C", "C", "Zr", "Zr", "C", "C", "C", "Zr", "Zr", "Zr", "Zr", "C", "N", "N", "Al", "N", "N", "Al", "N", "Al", "Al", "N", "N", "Ga", "Ga", "N", "N", "Ga", "Ga", "N", "N", "Al", "Al", "Al", "Al", "N", "N", "N", "N", "N", "Ga", "Ga", "N", "Ga", "Ga", "Al", "N", "Al", "N", "Al", "N", "Al", "N", "Ga", "N", "Ga", "N", "Ga", "N", "Ga", "N", "Al", "N", "Al", "N", "Al", "N", "Al", "N", "Ga", "N", "Ga", "N", "Ga", "N", "Ga", "N", "Al", "N", "Al", "N", "Al", "N", "Al", "N", "Ga", "N", "Ga", "N", "Ga", "N", "Ga", "N", "Al", "N", "Al", "N", "Al", "N", "Al", "N", "Ga", "N", "Ga", "N", "Ga", "N", "Ga", "N", "Al", "N", "Al", "N", "Al", "N", "Al", "N", "Ga", "N", "Ga", "N", "Ga", "N", "Ga", "N", "Al", "Al", "N", "Al", "N", "Al", "N", "N", "N", "N", "Ga", "Ga", "N", "N", "Ga", "Ga", "Al", "Al", "N", "N", "Al", "Al", "N", "N", "N", "Ga", "N", "N", "Ga", "Ga", "Ga", "N", "Zr", "Zr", "C", "C", "Zr", "Zr", "C", "C", "Zr", "Zr", "C", "C", "Zr", "C", "C", "Zr", "Zr", "C", "C", "Zr", "Zr", "Zr", "Zr", "Zr", "Zr", "Zr", "Zr", "Zr", "C", "C", "C", "C", "C", "C", "Zr", "Zr", "Zr", "Zr", "Zr", "Zr", "C", "C", "C", "C", "C", "C"], "cartesian_positions_angstrom": [[6.29, 9.032, -15.963], [4.725, 0.531, -15.897], [1.564, 0.531, -15.896], [3.144, 2.292, -15.933], [6.29, 2.279, -15.917], [3.144, 9.025, -15.826], [1.566, 3.976, -15.721], [4.722, 3.977, -15.719], [6.291, 5.656, -15.745], [3.145, 5.65, -15.727], [4.737, 7.355, -15.609], [1.552, 7.356, -15.604], [4.686, 0.65, -13.724], [1.605, 0.65, -13.725], [3.146, 2.148, -13.66], [6.291, 2.14, -13.61], [3.146, 9.234, -13.453], [1.573, 3.797, -13.4], [4.714, 3.798, -13.4], [1.618, 7.338, -13.314], [4.678, 7.336, -13.318], [3.146, 5.702, -13.287], [6.29, 5.642, -13.2], [-0.002, 8.167, -11.438], [3.145, 9.875, -11.39], [3.147, 3.458, -11.366], [0.001, 3.415, -11.364], [0.001, 10.034, -11.288], [3.143, 8.02, -11.257], [0.0, 5.241, -11.238], [3.146, 5.309, -11.231], [4.687, 0.542, -10.575], [1.603, 0.543, -10.574], [4.707, 2.583, -10.56], [1.587, 2.583, -10.559], [1.549, 5.718, -10.342], [4.742, 5.718, -10.341], [1.538, 7.618, -10.305], [4.75, 7.617, -10.306], [4.716, 3.166, -8.691], [1.574, 3.166, -8.691], [1.58, 10.231, -8.636], [4.711, 10.231, -8.636], [1.568, 5.057, -8.573], [4.724, 5.057, -8.572], [1.557, 8.348, -8.575], [4.732, 8.348, -8.576], [6.291, 0.591, -7.761], [3.145, 0.588, -7.748], [3.146, 5.668, -7.706], [6.291, 2.547, -7.747], [3.146, 2.547, -7.742], [6.291, 5.666, -7.692], [3.145, 7.639, -7.691], [6.29, 7.637, -7.664], [3.146, 0.014, -5.899], [3.145, 8.316, -5.903], [3.146, 5.099, -5.882], [3.145, 3.204, -5.926], [0.001, 0.019, -5.903], [-0.0, 8.322, -5.889], [0.001, 5.094, -5.876], [-0.0, 3.201, -5.927], [1.573, 7.647, -4.994], [1.573, 5.681, -4.994], [1.573, 2.55, -4.994], [1.573, 0.584, -4.994], [4.718, 7.647, -4.994], [4.718, 5.681, -4.994], [4.718, 2.55, -4.994], [4.718, 0.584, -4.994], [4.718, 0.012, -3.178], [4.718, 8.314, -3.178], [4.718, 5.109, -3.178], [4.718, 3.217, -3.178], [1.573, 0.012, -3.178], [1.573, 8.314, -3.178], [1.573, 5.109, -3.178], [1.573, 3.217, -3.178], [3.145, 7.647, -2.27], [3.145, 5.681, -2.27], [3.145, 2.55, -2.27], [3.145, 0.584, -2.27], [0.0, 7.647, -2.27], [0.0, 5.681, -2.27], [0.0, 2.55, -2.27], [0.0, 0.584, -2.27], [0.0, 0.012, -0.454], [0.0, 8.314, -0.454], [0.0, 5.109, -0.454], [0.0, 3.217, -0.454], [3.145, 0.012, -0.454], [3.145, 8.314, -0.454], [3.145, 5.109, -0.454], [3.145, 3.217, -0.454], [4.718, 7.647, 0.454], [4.718, 5.681, 0.454], [4.718, 2.55, 0.454], [4.718, 0.584, 0.454], [1.573, 7.647, 0.454], [1.573, 5.681, 0.454], [1.573, 2.55, 0.454], [1.573, 0.584, 0.454], [1.573, 0.012, 2.27], [1.573, 8.314, 2.27], [1.573, 5.109, 2.27], [1.573, 3.217, 2.27], [4.718, 0.012, 2.27], [4.718, 8.314, 2.27], [4.718, 5.109, 2.27], [4.718, 3.217, 2.27], [0.0, 7.647, 3.178], [0.0, 5.681, 3.178], [0.0, 2.55, 3.178], [0.0, 0.584, 3.178], [3.145, 7.647, 3.178], [3.145, 5.681, 3.178], [3.145, 2.55, 3.178], [3.145, 0.584, 3.178], [3.145, 0.012, 4.994], [3.145, 8.314, 4.994], [3.145, 5.109, 4.994], [3.145, 3.217, 4.994], [0.0, 0.012, 4.994], [0.0, 8.314, 4.994], [0.0, 5.109, 4.994], [0.0, 3.217, 4.994], [1.573, 7.639, 5.874], [1.572, 5.676, 5.918], [1.573, 2.56, 5.908], [1.572, 0.599, 5.879], [4.718, 7.643, 5.883], [4.718, 5.678, 5.93], [4.718, 2.561, 5.911], [4.718, 0.595, 5.891], [1.573, 10.218, 7.658], [4.719, 10.217, 7.679], [1.572, 8.315, 7.686], [1.574, 5.099, 7.733], [4.718, 8.31, 7.708], [4.719, 5.105, 7.752], [4.718, 3.219, 7.765], [1.573, 3.217, 7.765], [3.135, 0.627, 8.554], [0.01, 0.627, 8.555], [0.008, 7.604, 8.557], [3.137, 7.605, 8.557], [3.13, 5.652, 8.671], [0.016, 5.651, 8.672], [3.144, 2.585, 8.673], [0.002, 2.585, 8.673], [0.036, 10.183, 10.284], [3.111, 10.184, 10.283], [3.102, 8.335, 10.338], [0.041, 8.335, 10.338], [3.156, 5.16, 10.535], [6.282, 5.161, 10.536], [3.166, 3.214, 10.611], [6.271, 3.213, 10.614], [4.718, 0.379, 11.179], [4.717, 7.853, 11.204], [4.718, 5.956, 11.243], [1.572, 0.472, 11.298], [1.571, 7.784, 11.305], [4.718, 2.293, 11.361], [1.571, 2.416, 11.497], [1.574, 5.783, 11.524], [6.256, 10.018, 13.298], [3.176, 10.021, 13.297], [4.716, 8.315, 13.324], [1.57, 8.318, 13.328], [6.243, 6.632, 13.447], [3.186, 6.632, 13.446], [4.716, 1.8, 13.442], [4.716, 4.872, 13.609], [3.198, 3.356, 13.626], [6.232, 3.355, 13.632], [3.135, 10.078, 15.602], [0.005, 10.076, 15.608], [1.571, 8.369, 15.728], [3.131, 6.663, 15.713], [0.009, 6.664, 15.716], [4.716, 8.374, 15.769], [4.715, 1.551, 15.786], [3.118, 3.266, 15.804], [0.023, 3.265, 15.807], [4.715, 4.999, 15.89], [1.571, 1.556, 15.901], [1.571, 4.986, 15.971], [3.147, 6.694, 18.182], [3.156, 3.264, 18.181], [3.148, 10.045, 18.153], [-0.003, 6.694, 18.186], [-0.011, 3.264, 18.184], [-0.004, 10.045, 18.145], [1.571, 8.367, 18.149], [1.571, 4.984, 18.181], [1.571, 1.546, 18.123], [4.718, 8.368, 18.141], [4.718, 4.981, 18.194], [4.717, 1.552, 18.123], [1.573, 4.998, 20.538], [1.579, 1.562, 20.49], [1.581, 8.348, 20.522], [4.72, 4.998, 20.536], [4.712, 1.561, 20.487], [4.711, 8.348, 20.529], [0.001, 6.68, 20.589], [0.001, 3.277, 20.506], [0.0, 10.038, 20.519], [3.146, 6.679, 20.571], [3.145, 3.276, 20.502], [3.146, 10.039, 20.512]]}, "structure_relaxed_in_r2scan": {"lattice_angstrom": [[6.291, 0.0, 0.0], [0.0, 10.195, 0.0], [-0.001, 0.942, 38.782]], "species": ["Zr", "C", "C", "Zr", "Zr", "Zr", "C", "C", "Zr", "Zr", "C", "C", "Zr", "Zr", "C", "C", "C", "Zr", "Zr", "Zr", "Zr", "C", "N", "N", "Al", "N", "N", "Al", "N", "Al", "Al", "N", "N", "Ga", "Ga", "N", "N", "Ga", "Ga", "N", "N", "Al", "Al", "Al", "Al", "N", "N", "N", "N", "N", "Ga", "Ga", "N", "Ga", "Ga", "Al", "N", "Al", "N", "Al", "N", "Al", "N", "Ga", "N", "Ga", "N", "Ga", "N", "Ga", "N", "Al", "N", "Al", "N", "Al", "N", "Al", "N", "Ga", "N", "Ga", "N", "Ga", "N", "Ga", "N", "Al", "N", "Al", "N", "Al", "N", "Al", "N", "Ga", "N", "Ga", "N", "Ga", "N", "Ga", "N", "Al", "N", "Al", "N", "Al", "N", "Al", "N", "Ga", "N", "Ga", "N", "Ga", "N", "Ga", "N", "Al", "N", "Al", "N", "Al", "N", "Al", "N", "Ga", "N", "Ga", "N", "Ga", "N", "Ga", "N", "Al", "Al", "N", "Al", "N", "Al", "N", "N", "N", "N", "Ga", "Ga", "N", "N", "Ga", "Ga", "Al", "Al", "N", "N", "Al", "Al", "N", "N", "N", "Ga", "N", "N", "Ga", "Ga", "Ga", "N", "Zr", "Zr", "C", "C", "Zr", "Zr", "C", "C", "Zr", "Zr", "C", "C", "Zr", "C", "C", "Zr", "Zr", "C", "C", "Zr", "Zr", "Zr", "Zr", "Zr", "Zr", "Zr", "Zr", "Zr", "C", "C", "C", "C", "C", "C", "Zr", "Zr", "Zr", "Zr", "Zr", "Zr", "C", "C", "C", "C", "C", "C"], "cartesian_positions_angstrom": [[6.291, 9.099, -15.983], [4.722, 0.598, -15.934], [1.57, 0.601, -15.937], [3.145, 2.353, -15.963], [6.291, 2.341, -15.951], [3.146, 9.089, -15.864], [1.57, 4.042, -15.78], [4.722, 4.042, -15.779], [6.29, 5.716, -15.826], [3.146, 5.712, -15.777], [4.733, 7.416, -15.652], [1.559, 7.416, -15.652], [4.7, 0.697, -13.757], [1.59, 0.697, -13.756], [3.145, 2.226, -13.704], [6.29, 2.241, -13.678], [3.145, 9.308, -13.473], [1.572, 3.854, -13.453], [4.719, 3.852, -13.45], [1.599, 7.373, -13.336], [4.694, 7.376, -13.339], [3.146, 5.755, -13.3], [6.293, 5.695, -13.206], [0.001, 8.155, -11.43], [3.145, 9.899, -11.399], [3.146, 3.453, -11.341], [-0.0, 3.424, -11.337], [-0.001, 10.044, -11.396], [3.145, 8.05, -11.239], [0.001, 5.251, -11.248], [3.146, 5.302, -11.244], [4.693, 0.549, -10.565], [1.596, 0.549, -10.566], [4.708, 2.595, -10.566], [1.583, 2.595, -10.567], [1.553, 5.727, -10.341], [4.738, 5.727, -10.342], [1.537, 7.629, -10.315], [4.754, 7.629, -10.316], [4.717, 3.174, -8.668], [1.574, 3.174, -8.668], [1.575, 10.238, -8.662], [4.715, 10.238, -8.662], [1.569, 5.064, -8.59], [4.722, 5.065, -8.59], [1.557, 8.35, -8.563], [4.733, 8.35, -8.563], [6.291, 0.593, -7.752], [3.145, 0.589, -7.744], [3.146, 5.677, -7.701], [6.291, 2.548, -7.75], [3.145, 2.546, -7.747], [6.291, 5.674, -7.689], [3.146, 7.646, -7.699], [6.291, 7.642, -7.67], [3.145, 0.014, -5.913], [3.145, 8.313, -5.894], [3.145, 5.1, -5.893], [3.145, 3.205, -5.914], [-0.0, 0.019, -5.915], [-0.0, 8.32, -5.878], [-0.0, 5.096, -5.888], [0.0, 3.202, -5.914], [1.573, 7.647, -4.994], [1.573, 5.681, -4.994], [1.573, 2.55, -4.994], [1.573, 0.584, -4.994], [4.718, 7.647, -4.994], [4.718, 5.681, -4.994], [4.718, 2.55, -4.994], [4.718, 0.584, -4.994], [4.718, 0.012, -3.178], [4.718, 8.314, -3.178], [4.718, 5.109, -3.178], [4.718, 3.217, -3.178], [1.573, 0.012, -3.178], [1.573, 8.314, -3.178], [1.573, 5.109, -3.178], [1.573, 3.217, -3.178], [3.145, 7.647, -2.27], [3.145, 5.681, -2.27], [3.145, 2.55, -2.27], [3.145, 0.584, -2.27], [0.0, 7.647, -2.27], [0.0, 5.681, -2.27], [0.0, 2.55, -2.27], [0.0, 0.584, -2.27], [0.0, 0.012, -0.454], [0.0, 8.314, -0.454], [0.0, 5.109, -0.454], [0.0, 3.217, -0.454], [3.145, 0.012, -0.454], [3.145, 8.314, -0.454], [3.145, 5.109, -0.454], [3.145, 3.217, -0.454], [4.718, 7.647, 0.454], [4.718, 5.681, 0.454], [4.718, 2.55, 0.454], [4.718, 0.584, 0.454], [1.573, 7.647, 0.454], [1.573, 5.681, 0.454], [1.573, 2.55, 0.454], [1.573, 0.584, 0.454], [1.573, 0.012, 2.27], [1.573, 8.314, 2.27], [1.573, 5.109, 2.27], [1.573, 3.217, 2.27], [4.718, 0.012, 2.27], [4.718, 8.314, 2.27], [4.718, 5.109, 2.27], [4.718, 3.217, 2.27], [0.0, 7.647, 3.178], [0.0, 5.681, 3.178], [0.0, 2.55, 3.178], [0.0, 0.584, 3.178], [3.145, 7.647, 3.178], [3.145, 5.681, 3.178], [3.145, 2.55, 3.178], [3.145, 0.584, 3.178], [3.145, 0.012, 4.994], [3.145, 8.314, 4.994], [3.145, 5.109, 4.994], [3.145, 3.217, 4.994], [0.0, 0.012, 4.994], [0.0, 8.314, 4.994], [0.0, 5.109, 4.994], [0.0, 3.217, 4.994], [1.573, 7.64, 5.887], [1.573, 5.68, 5.907], [1.573, 2.559, 5.917], [1.573, 0.598, 5.872], [4.718, 7.644, 5.895], [4.718, 5.681, 5.918], [4.718, 2.559, 5.919], [4.718, 0.595, 5.884], [1.573, 10.22, 7.665], [4.718, 10.22, 7.686], [1.573, 8.318, 7.689], [1.573, 5.103, 7.733], [4.718, 8.314, 7.708], [4.718, 5.109, 7.751], [4.718, 3.22, 7.755], [1.573, 3.218, 7.755], [3.135, 0.628, 8.547], [0.01, 0.628, 8.547], [0.008, 7.613, 8.585], [3.138, 7.613, 8.584], [3.13, 5.661, 8.652], [0.015, 5.661, 8.652], [3.144, 2.586, 8.686], [0.002, 2.586, 8.686], [0.029, 10.198, 10.299], [3.116, 10.197, 10.299], [3.109, 8.344, 10.356], [0.036, 8.344, 10.356], [3.153, 5.158, 10.534], [6.283, 5.158, 10.534], [3.164, 3.213, 10.581], [6.272, 3.213, 10.581], [4.718, 0.396, 11.178], [4.718, 7.825, 11.244], [4.718, 5.923, 11.235], [1.572, 0.478, 11.298], [1.573, 7.779, 11.327], [4.718, 2.308, 11.393], [1.573, 2.415, 11.508], [1.573, 5.793, 11.478], [6.258, 9.96, 13.306], [3.18, 9.962, 13.306], [4.718, 8.288, 13.355], [1.572, 8.319, 13.356], [6.265, 6.599, 13.468], [3.171, 6.598, 13.467], [4.717, 1.838, 13.462], [4.718, 4.86, 13.664], [3.186, 3.379, 13.647], [6.251, 3.377, 13.648], [3.137, 10.061, 15.642], [0.006, 10.059, 15.653], [1.573, 8.361, 15.771], [3.139, 6.672, 15.766], [0.005, 6.672, 15.768], [4.717, 8.357, 15.777], [4.718, 1.538, 15.792], [3.123, 3.262, 15.833], [0.023, 3.26, 15.831], [4.718, 5.0, 15.912], [1.573, 1.56, 15.912], [1.571, 4.989, 15.979], [3.149, 6.687, 18.205], [3.157, 3.259, 18.204], [3.153, 10.044, 18.176], [-0.005, 6.687, 18.204], [-0.012, 3.26, 18.21], [-0.008, 10.041, 18.164], [1.571, 8.369, 18.164], [1.573, 4.978, 18.19], [1.573, 1.543, 18.128], [4.718, 8.368, 18.169], [4.719, 4.972, 18.209], [4.717, 1.549, 18.144], [1.573, 4.989, 20.557], [1.578, 1.557, 20.52], [1.581, 8.344, 20.54], [4.717, 4.984, 20.554], [4.713, 1.56, 20.515], [4.709, 8.346, 20.538], [0.0, 6.674, 20.619], [0.001, 3.268, 20.532], [0.0, 10.038, 20.573], [3.144, 6.677, 20.604], [3.144, 3.269, 20.541], [3.143, 10.038, 20.554]]}}], "notes_on_the_results": {"notes": ["the search could add or remove atoms at the chemical potentials given, as if from a reservoir, and the interface energy includes what that gained; had the two crystals been their only source, with pure elements left over or the alloy's proportions shifted, the same cells would give 2.65 J/m², or less if those elements reacted in turn"]}, "run_times": ["structure search with the learned potential PET-MAD (213 atoms): 960 s on 16 vCPUs (AMD EPYC).", "r²SCAN relaxation in our DFT code (213 atoms): 332 s on 16 vCPUs (Intel Xeon).", "r²SCAN single point in our DFT code (213 atoms): 1,291 s on 16 vCPUs (Intel Xeon)."]}